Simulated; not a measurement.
{"property": "hyperfine couplings of a paramagnetic defect, as ESR and ENDOR would see them", "host": "wurtzite AlN", "formula": "AlN", "defect": "an interstitial H", "symbol": "H_i", "charge": 0, "spin_S": "1/2", "method": "Every coupling is calculated by DFT, and not measured, in the plane-wave PAW program VASP 6.6.1 (a patched build), with the tensors as in Szász, Hornos, Marsman and Gali (Phys. Rev. B 88, 075202). Each is under its method's name: the screened hybrid HSE06; DD-PBE0, an unscreened hybrid with a share of 1/ε∞ = 0.236 of exact exchange (with ε∞ from r²SCAN in our DFT code); the meta-GGA r²SCAN; or the GGA PBEsol. With less exact exchange a trapped carrier tends to spread further. The cell has 160 sites, on r²SCAN's lattice from our DFT code, with the Γ point alone, a cutoff of 400 eV and the PAW files Al_GW, H and N. The starting structure and the spin came from an earlier search over sites, shapes and spins, in r²SCAN and HSE06 in our DFT code. HSE06 relaxed it at that spin, aiming at forces under 0.05 eV/Å. Each method was then made self-consistent at that one structure and spin, from HSE06's orbitals. To show the one k-point's error, which is probably smaller in the hybrids, PBEsol was also run on a 2×2×2 Monkhorst–Pack mesh. The contact term includes VASP's perturbative term for the core's polarisation at N, which VASP finds with a GGA's potential in every method. It leaves out the frozen core's polarisation at Al. The calculation is scalar-relativistic, with no spin–orbit coupling, and so has no g shift and no orbital term. It has no vibrations either. Nuclear spins, moments and abundances are from EasySpin's table, after Stone (IAEA INDC(NDS)-0658 and 0650).", "lab_check": "For nuclei other than transition-metal guests' own, the method passed its check against 73 measured couplings of 45 centres: HSE06's median error in a coupling's size was 7%, with 65 within 30%. DD-PBE0's was 7%, r²SCAN's 10% and PBEsol's 19%. HSE06's median error in 16 measured quadrupole couplings' sizes was 8%, and 58 of 71 centres had the point group of their source's model. Signs weren't checked, and many of the measured values were read from abstracts or from others' tables. Another 8 measured centres have no finished calculation.", "known_error": "In tests in HSE06 on a few centres, the largest coupling of the atom with the most spin changed by up to 7% in a cell twice as large (5 centres, in SiC, AlN, Si₃N₄ and HfO₂), by up to 3% with a higher cutoff and finer grids (9 centres), and by under 1% when relaxed further (10). In the first two of those tests, weaker couplings changed by up to 11% and 6%. All of those were at the Γ point. For five more centres in smaller cells of InGaZnO₄, In₂O₃ and ZnO, three of them at a mean-value point, the higher cutoff and finer grids changed none by over 4%. In narrower gaps the spin reaches further, and the errors are larger: for Se⁺ in Si, in PBEsol, 512 sites on a mesh changed the nearest Si's coupling by about 20%, and a weaker one by over a factor of two. Each PAW file was tested on a few small radicals or free ions, against all-electron X2C in PySCF in the same functional, with the coupling's operator by our own code. Each isotope below has VASP's error in a for the worst test with s-like spin, and for the worst with pure p or d spin, whose a comes from polarisation alone, where there was such a test. Those errors are percentages of the all-electron HSE06 value, and a positive one lies on the side away from zero. With p or d spin, much of r²SCAN's and PBEsol's difference from HSE06 in a is this error in the core's treatment, so b and the atoms' spins compare the functionals more fairly. The field gradients weren't tested in that way. Quadrupole couplings of B, Zn, Ga, Ge and In may be somewhat off. Searching 61 defects again, with three times the random moves, found a lower state at 7 of their 183 stable charges (4%).", "definitions": "Couplings are for H = S·A·I, with the state's whole spin S, and include the sign of the isotope's magnetic moment. The isotropic part a is the contact term. The axial part b is half of the dipolar principal value of largest size, so an axial tensor has a + 2b along its axis and a − b across it. At g = 2, 28.0 MHz splits a line by 1 mT. Vzz is the electric field gradient's principal value of largest size, and η is |Vxx − Vyy|/|Vzz|. In the methods other than HSE06, b and Vzz are from the principal values whose axes lie nearest to HSE06's. An atom's spin is the net spin, in electrons, of all the space that is nearer to it than to any other atom, so a vacancy's is shared among its neighbours. The parts by angular momentum are those within its PAW sphere, which misses much of a diffuse orbital and can take in some of a neighbour's. Places are in Å from the defect's middle. They and the axes are in the Cartesian frame of the primitive cell below. A small v is a vacancy.", "notes": ["In the search this charge was never the lowest, at any Fermi level in the gap, so it would be seen only out of equilibrium, as after light or irradiation.", "The quadrupole coupling of Al may be somewhat too small, through its PAW file."], "structure_in_HSE06": {"in_words": "One H lies between the sites, with 3 Al at 1.97 Å and 6 N at 2.10 to 2.33 Å.", "atoms_as_element_x_y_z_spin": ["H 0.00 0.00 0.00 0.54", "Al 0.00 1.78 -0.84 0.00", "Al 1.54 -0.89 -0.85 0.00", "Al -1.54 -0.89 -0.84 0.00", "N 0.00 1.81 1.08 0.06", "N 1.56 -0.91 1.08 0.06", "N -1.57 -0.91 1.08 0.06", "N 1.57 0.91 -1.45 0.05", "N -1.58 0.91 -1.45 0.05", "N 0.00 -1.82 -1.45 0.05", "Al 1.56 0.90 1.66 0.00", "Al -1.56 0.90 1.66 0.00", "Al 0.00 -1.80 1.66 0.00"]}, "spin_on_all_atoms_by_element": {"HSE06": {"Al": 0.07, "H": 0.54, "N": 0.39}, "DD-PBE0": {"Al": 0.07, "H": 0.54, "N": 0.39}, "r²SCAN": {"Al": 0.07, "H": 0.53, "N": 0.4}, "PBEsol": {"Al": 0.11, "H": 0.49, "N": 0.41}, "PBEsol on the mesh": {"Al": 0.1, "H": 0.48, "N": 0.42}}, "isotopes": {"¹H": {"I": "1/2", "γ/2π_MHz/T": 42.577, "natural_abundance_percent": 99.9885, "tests_on_radicals": {"with s-like spin": {"all_electron_a_in_HSE06_MHz": 1440, "VASP's_error_percent": {"HSE06": 0, "r²SCAN": 1, "PBEsol": 0}}}}, "²⁷Al": {"I": "5/2", "γ/2π_MHz/T": 11.103, "Q_barn": 0.1466, "natural_abundance_percent": 100.0, "tests_on_radicals": {"with s-like spin": {"all_electron_a_in_HSE06_MHz": 640, "VASP's_error_percent": {"HSE06": -1, "r²SCAN": -5, "PBEsol": 0}}, "with pure p spin": {"all_electron_a_in_HSE06_MHz": -118, "VASP's_error_percent": {"HSE06": 4, "r²SCAN": 11, "PBEsol": -4}}, "VASP's_error_in_b_in_HSE06_percent": 0}}, "¹⁴N": {"I": "1", "γ/2π_MHz/T": 3.078, "Q_barn": 0.02044, "natural_abundance_percent": 99.632, "tests_on_radicals": {"with s-like spin": {"all_electron_a_in_HSE06_MHz": 127, "VASP's_error_percent": {"HSE06": 2, "r²SCAN": 13, "PBEsol": 5}}, "with pure p spin": {"all_electron_a_in_HSE06_MHz": 26.2, "VASP's_error_percent": {"HSE06": 6, "r²SCAN": 67, "PBEsol": 22}}, "VASP's_error_in_b_in_HSE06_percent": 3}}}, "about_the_shells": "No symmetry was imposed on the runs. The approximate point group has those of the crystal's operations that keep the nearby atoms within 0.07 Å (0.2 Å in a flexible network, if its bonds match), and the main spins and their couplings within 15%, in HSE06 or on a mesh if one was run. Spins and tensors are averaged over it, since the supercell and its k-point often have less symmetry than the defect. Where they split like nuclei by more than that, the group found is too low. A shell is the nuclei of one element that lie about as far from the defect's middle and whose principal values match within about 5% of the largest, by symmetry or by chance. Its values are their mean, and its place, neighbours and axis are those of one of them. Only the defect's own atoms, those with the most spin and the most strongly coupled are given, and none that lies nearly as close to the defect's image in the next cell. The values are for one frozen structure, whose spin can be gathered on fewer atoms than ESR finds. A real centre that hops or tunnels between like distortions shows their average, and one on another of the host's sites may differ.", "approximate_point_group": "C3v", "shells": [{"nucleus": "¹H", "count": 1, "role": "the defect's own and the one with the most spin in HSE06", "place_Å": "0.00 0.00 0.00", "neighbours": "3 Al at 1.97 Å and 3 N at 2.10 to 2.11 Å", "spin_on_each_atom": {"HSE06": 0.542, "DD-PBE0": 0.54, "r²SCAN": 0.525, "PBEsol": 0.487, "PBEsol on the mesh": 0.484}, "spin_in_its_sphere_in_HSE06": {"s": 0.302, "p": 0.002}, "isotropic_a_MHz": {"HSE06": 1156, "DD-PBE0": 1154, "r²SCAN": 1162, "PBEsol": 1005, "PBEsol on the mesh": 999}, "axial_b_MHz": {"HSE06": 0.06, "DD-PBE0": 0.06, "r²SCAN": 0.1, "PBEsol": -0.12, "PBEsol on the mesh": -0.15}, "principal_values_in_HSE06_MHz": [1156, 1156, 1156]}, {"nucleus": "²⁷Al", "count": 3, "place_Å": "0.00 3.60 1.66", "from_the_nearest_atom_with_the_most_spin_Å": 3.96, "neighbours": "4 N at 1.88 to 1.90 Å", "spin_on_each_atom": {"HSE06": 0.011, "DD-PBE0": 0.012, "r²SCAN": 0.012, "PBEsol": 0.013, "PBEsol on the mesh": 0.012}, "spin_in_its_sphere_in_HSE06": {"s": 0.003, "p": 0.006, "d": 0.002}, "isotropic_a_MHz": {"HSE06": 27.7, "DD-PBE0": 28.0, "r²SCAN": 30.0, "PBEsol": 31.5, "PBEsol on the mesh": 26.4}, "axial_b_MHz": {"HSE06": 2.71, "DD-PBE0": 2.73, "r²SCAN": 2.8, "PBEsol": 2.82, "PBEsol on the mesh": 2.85}, "principal_values_in_HSE06_MHz": [33.1, 25.0, 24.9], "axis_of_b_in_HSE06": "0.00 0.97 0.24", "quadrupole_coupling_eQVzz/h_MHz": {"HSE06": 1.76, "DD-PBE0": 1.76, "r²SCAN": 1.75, "PBEsol": 1.73, "PBEsol on the mesh": 1.71}, "η_in_HSE06": 0.26}, {"nucleus": "¹⁴N", "count": 3, "place_Å": "1.56 -0.91 1.08", "from_the_nearest_atom_with_the_most_spin_Å": 2.11, "neighbours": "4 Al at 1.88 to 1.92 Å and 1 H at 2.11 Å", "spin_on_each_atom": {"HSE06": 0.064, "DD-PBE0": 0.064, "r²SCAN": 0.066, "PBEsol": 0.063, "PBEsol on the mesh": 0.065}, "spin_in_its_sphere_in_HSE06": {"s": 0.005, "p": 0.044}, "isotropic_a_MHz": {"HSE06": 13.0, "DD-PBE0": 12.9, "r²SCAN": 14.6, "PBEsol": 9.57, "PBEsol on the mesh": 10.3}, "core's_part_of_a_in_HSE06_MHz": -3.16, "axial_b_MHz": {"HSE06": 3.56, "DD-PBE0": 3.56, "r²SCAN": 3.72, "PBEsol": 3.39, "PBEsol on the mesh": 3.49}, "principal_values_in_HSE06_MHz": [20.1, 9.45, 9.43], "axis_of_b_in_HSE06": "0.69 -0.40 0.60", "quadrupole_coupling_eQVzz/h_MHz": {"HSE06": 0.2, "DD-PBE0": 0.2, "r²SCAN": 0.19, "PBEsol": 0.21, "PBEsol on the mesh": 0.19}, "η_in_HSE06": 0.03}, {"nucleus": "²⁷Al", "count": 3, "place_Å": "1.54 -0.89 -0.85", "from_the_nearest_atom_with_the_most_spin_Å": 1.97, "neighbours": "4 N at 1.89 to 1.92 Å and 1 H at 1.97 Å", "spin_on_each_atom": {"HSE06": 0.004, "DD-PBE0": 0.004, "r²SCAN": 0.003, "PBEsol": 0.009, "PBEsol on the mesh": 0.009}, "spin_in_its_sphere_in_HSE06": {"s": -0.001, "p": -0.003, "d": 0.007}, "isotropic_a_MHz": {"HSE06": -12.9, "DD-PBE0": -12.4, "r²SCAN": -10.2, "PBEsol": 0.4, "PBEsol on the mesh": -0.06}, "axial_b_MHz": {"HSE06": 1.39, "DD-PBE0": 1.38, "r²SCAN": 1.18, "PBEsol": 1.58, "PBEsol on the mesh": 1.58}, "principal_values_in_HSE06_MHz": [-14.4, -14.3, -10.2], "axis_of_b_in_HSE06": "0.82 -0.47 -0.33", "quadrupole_coupling_eQVzz/h_MHz": {"HSE06": 2.59, "DD-PBE0": 2.6, "r²SCAN": 2.53, "PBEsol": 2.61, "PBEsol on the mesh": 2.57}, "η_in_HSE06": 0.15}, {"nucleus": "¹⁴N", "count": 3, "place_Å": "-1.58 0.91 -1.45", "from_the_nearest_atom_with_the_most_spin_Å": 2.33, "neighbours": "4 Al at 1.88 to 1.90 Å", "spin_on_each_atom": {"HSE06": 0.052, "DD-PBE0": 0.052, "r²SCAN": 0.054, "PBEsol": 0.054, "PBEsol on the mesh": 0.055}, "spin_in_its_sphere_in_HSE06": {"s": 0.003, "p": 0.036}, "isotropic_a_MHz": {"HSE06": 7.99, "DD-PBE0": 7.92, "r²SCAN": 9.29, "PBEsol": 5.16, "PBEsol on the mesh": 6.07}, "core's_part_of_a_in_HSE06_MHz": -2.64, "axial_b_MHz": {"HSE06": 2.96, "DD-PBE0": 2.96, "r²SCAN": 3.1, "PBEsol": 2.84, "PBEsol on the mesh": 2.94}, "principal_values_in_HSE06_MHz": [13.9, 5.06, 4.99], "axis_of_b_in_HSE06": "0.70 -0.40 0.59", "quadrupole_coupling_eQVzz/h_MHz": {"HSE06": -0.03, "DD-PBE0": -0.03, "r²SCAN": -0.03, "PBEsol": -0.04, "PBEsol on the mesh": -0.03}}, {"nucleus": "²⁷Al", "count": 3, "place_Å": "3.11 1.80 -0.84", "from_the_nearest_atom_with_the_most_spin_Å": 3.69, "neighbours": "4 N at 1.88 to 1.90 Å", "spin_on_each_atom": {"HSE06": 0.004, "DD-PBE0": 0.004, "r²SCAN": 0.004, "PBEsol": 0.004, "PBEsol on the mesh": 0.004}, "spin_in_its_sphere_in_HSE06": {"s": 0.001, "p": 0.001, "d": 0.001}, "isotropic_a_MHz": {"HSE06": 5.41, "DD-PBE0": 5.52, "r²SCAN": 5.78, "PBEsol": 7.54, "PBEsol on the mesh": 5.75}, "axial_b_MHz": {"HSE06": 0.59, "DD-PBE0": 0.6, "r²SCAN": 0.62, "PBEsol": 0.65, "PBEsol on the mesh": 0.64}, "principal_values_in_HSE06_MHz": [6.6, 5.02, 4.61], "axis_of_b_in_HSE06": "0.74 0.43 0.52", "quadrupole_coupling_eQVzz/h_MHz": {"HSE06": 1.86, "DD-PBE0": 1.86, "r²SCAN": 1.83, "PBEsol": 1.79, "PBEsol on the mesh": 1.75}, "η_in_HSE06": 0.03}, {"nucleus": "²⁷Al", "count": 3, "place_Å": "1.56 0.90 1.66", "from_the_nearest_atom_with_the_most_spin_Å": 2.45, "neighbours": "4 N at 1.89 to 1.90 Å", "spin_on_each_atom": {"HSE06": -0.001, "DD-PBE0": -0.001, "r²SCAN": -0.001, "PBEsol": 0.001, "PBEsol on the mesh": 0.001}, "spin_in_its_sphere_in_HSE06": {"d": -0.001}, "isotropic_a_MHz": {"HSE06": 4.49, "DD-PBE0": 4.56, "r²SCAN": 4.62, "PBEsol": 5.63, "PBEsol on the mesh": 5.86}, "axial_b_MHz": {"HSE06": 1.03, "DD-PBE0": 1.03, "r²SCAN": 1.04, "PBEsol": 1.09, "PBEsol on the mesh": 1.08}, "principal_values_in_HSE06_MHz": [6.54, 3.51, 3.42], "axis_of_b_in_HSE06": "0.67 0.39 0.63", "quadrupole_coupling_eQVzz/h_MHz": {"HSE06": 1.35, "DD-PBE0": 1.35, "r²SCAN": 1.38, "PBEsol": 1.35, "PBEsol on the mesh": 1.32}, "η_in_HSE06": 0.49}, {"nucleus": "²⁷Al", "count": 3, "place_Å": "-1.56 0.90 -3.34", "from_the_nearest_atom_with_the_most_spin_Å": 3.8, "neighbours": "4 N at 1.89 Å", "spin_on_each_atom": {"HSE06": 0.003, "DD-PBE0": 0.003, "r²SCAN": 0.003, "PBEsol": 0.004, "PBEsol on the mesh": 0.004}, "spin_in_its_sphere_in_HSE06": {"p": 0.001, "d": 0.001}, "isotropic_a_MHz": {"HSE06": 3.01, "DD-PBE0": 3.1, "r²SCAN": 3.27, "PBEsol": 4.49, "PBEsol on the mesh": 3.46}, "axial_b_MHz": {"HSE06": 0.58, "DD-PBE0": 0.59, "r²SCAN": 0.61, "PBEsol": 0.65, "PBEsol on the mesh": 0.63}, "principal_values_in_HSE06_MHz": [4.18, 2.56, 2.28], "axis_of_b_in_HSE06": "-0.12 0.07 0.99", "quadrupole_coupling_eQVzz/h_MHz": {"HSE06": 1.55, "DD-PBE0": 1.55, "r²SCAN": 1.54, "PBEsol": 1.53, "PBEsol on the mesh": 1.48}, "η_in_HSE06": 0.18}], "agreement_between_methods": {"about": "Each is against HSE06. The overlap is 1 − Σ|s − s′|/Σ(|s| + |s′|) over all atoms, and is 1 where their spins are the same. The counts and the mean are over the shells above that have a principal value of 5 MHz or more in HSE06, and the mean is of the changes' sizes, in the principal value whose axis lies nearest to that of HSE06's largest. DD-PBE0 has nearly HSE06's share of exact exchange in this host, so their agreement is little test.", "DD-PBE0": {"overlap_of_the_atoms'_spins": 1.0, "shells_with_the_same_sign_of_a": "7 of 7", "same_strongest_shell": true, "mean_change_in_the_largest_principal_value_percent": 1}, "r²SCAN": {"overlap_of_the_atoms'_spins": 0.98, "shells_with_the_same_sign_of_a": "7 of 7", "same_strongest_shell": true, "mean_change_in_the_largest_principal_value_percent": 8}, "PBEsol": {"overlap_of_the_atoms'_spins": 0.94, "shells_with_the_same_sign_of_a": "6 of 7", "same_strongest_shell": true, "mean_change_in_the_largest_principal_value_percent": 30}}, "host_crystal": {"space_group": "P6_3mc", "primitive_cell_Å": ["3.1071 0.0000 0.0000", "-1.5536 2.6908 0.0000", "0.0000 0.0000 4.9789"], "supercell_matrix": [[-4, 0, 0], [1, -2, 2], [2, 5, 0]], "nearest_image_Å": 12.4}, "run_times": ["a rough start in PBEsol or PBEsol+U, an HSE06 relaxation, and the couplings in HSE06 and then in the three other methods, and in PBEsol on a mesh, in VASP (161 atoms): 1,366 s on 16 vCPUs (Intel Xeon)."]}